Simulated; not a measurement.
{"formula": "Ti4FeIr5", "space_group": "P4/mmm", "property": "Bader charges", "method": {"name": "r²SCAN, with Bader's analysis of the density", "program": "our DFT code", "known_error": "In our tests on over 100 crystals, our DFT code's and VASP's mean charges of an element differed by 0.01 e in the median, and by about 0.3 e at most, in perchlorates, where our DFT code's match a calculation with all the electrons."}, "notes": ["Sites are numbered by element in the order of the structure's list, and are given only where an element's atoms differ by 0.05 e or more.", "A Bader charge is not an oxidation state: in a salt it's usually smaller, and in an alloy it also counts how the atoms share the space.", "Our own script averages the atoms' charges, and gives any maximum of the density on a bond between two like atoms of a non-metal or metalloid to those atoms.", "Electrons between the atoms, as in an electride, count as an atom's unless the density has a maximum there.", "The values leave out spin–orbit coupling.", "The remaining notes are on the crystal's structure and ground state.", "r²SCAN puts the magnetic metals Cr, Fe and Co too low in energy beside many of their compounds, so one that has been made can seem unstable, most of all where that element is among its competing phases.", "r²SCAN can give a metal moments that are too large, or that the real one lacks, and can choose the wrong order."], "caution": "The crystal's structure or ground state is in some doubt; see the notes after the results.", "values": {"mean_charges_e": {"Ti": 1.57, "Fe": 0.61, "Ir": -1.38}, "charges_of_unlike_sites_e": {"Ir1": -1.53, "Ir2": -1.19, "Ir3": -1.49}, "mean_basin_volumes_Å3": {"Ti": 8.8, "Fe": 10.1, "Ir": 20.3}}, "structure": {"cell": {"a": 3.184, "c": 14.448}, "sites": [["Ti", "2g", 0, 0, 0.1881], ["Ti", "2g", 0, 0, 0.3971], ["Fe", "1a", 0, 0, 0], ["Ir", "1d", 0.5, 0.5, 0.5], ["Ir", "2h", 0.5, 0.5, 0.0966], ["Ir", "2h", 0.5, 0.5, 0.2972]], "relaxed_in": "r²SCAN", "starting_structure": "a calculated one from the Alexandria database"}, "ground_state": {"method": "r²SCAN", "program": "our DFT code", "energy_above_hull_meV_per_atom": 86, "magnetic_order": "ferromagnetic", "kind_of_order_is_decided_in_this_method": false}, "notes_on_the_results": {"notes": ["The remaining notes are on the crystal's structure and ground state.", "The magnetic order is undecided, since the lowest states are too close to rank with confidence."]}, "run_times": {"this_property": ["Our DFT code, r²SCAN single point with Bader charges (10 atoms, 676 k-points, spin-polarised): 29 s on 16 vCPUs (AMD EPYC)."]}}